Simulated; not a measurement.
{"formula": "CaHgPb", "space_group": "P6_3/mmc", "property": "electron–phonon coupling and superconductivity", "method": {"name": "An attempt at harmonic phonons and their coupling to the electrons by linear response in r²SCAN, without spin–orbit coupling", "program": "dft", "known_error": "In our tests, several metals that have been made had an imaginary phonon in PBEsol, and of the 48 that didn't, three had one in r²SCAN."}, "notes": ["The remaining notes are on the crystal's structure and ground state.", "A real form can lie above another if it is made at high pressure or temperature. DFT can also misrank two forms, as r²SCAN puts rutile above anatase, and hcp Co above bcc."], "caution": "The crystal's structure or ground state is in some doubt; see the notes after the results.", "structure": {"cell": {"a": 4.974, "c": 7.978}, "sites": [["Ca", "2a", 0, 0, 0], ["Hg", "2c", "1/3", "2/3", 0.25], ["Pb", "2d", "1/3", "2/3", 0.75]], "relaxed_in": "r²SCAN", "starting_structure": "a calculated one from the Materials Project"}, "values": {"electron_phonon_coupling_lambda": null, "superconducting_temperature_K": null}, "ground_state": {"method": "r²SCAN", "program": "dft", "energy_above_hull_meV_per_atom": 96, "magnetic_order": "none"}, "notes_on_the_results": {"notes": ["No value is given. In r²SCAN it has an imaginary harmonic phonon, of 8.8i meV at Γ. The crystal may distort, or be held by its atoms' own motion, or the functional may be wrong. In that phonon, Hg has 52% of the atoms' mean square displacement and Pb 47%. That displacement is 100% along c. Of the mean square motion between Hg and its nearest neighbours (Pb), nearly all is across the bonds. Spin–orbit coupling is left out, which may matter with Hg and Pb.", "The remaining notes are on the crystal's structure and ground state.", "The crystal lies 96 meV per atom above another structure of this formula, one built by analogy with a form of CaHgSn, in space group P6_3mc."]}, "run_times": {"this_property": ["r²SCAN single point, 2 runs (6 atoms): 7 s (75 k-points) and 12 s (700 k-points) on 4 vCPUs (Intel Xeon).", "r²SCAN relaxation (6 atoms, 320 k-points, 5 steps): 16 s on 4 vCPUs (Intel Xeon).", "r²SCAN relaxation (6 atoms, 700 k-points, 6 steps): 10 s on 16 vCPUs (Intel Xeon).", "r²SCAN DFPT electron–phonon coupling with its ground state, Boltzmann resistivity and Eliashberg equations, stopped early after an imaginary phonon (6 atoms, 144 k-points, 18-point q-mesh): 1.7 min on 16 vCPUs (Intel Xeon).", "Together these used 33 vCPU-minutes."]}}